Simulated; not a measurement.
{"formula": "Cu3Si2", "space_group": "R-3m", "property": "orbital make-up of the electronic states", "method": {"name": "r²SCAN, with Löwdin's projections of the states", "program": "our DFT code", "known_error": "In our tests on 61 crystals, our DFT code and VASP agreed within 0.05 eV on a centre and 1 point on a share nine times in ten, but another choice of orbitals often changes a share by 10 to 60% of itself, and typically moves a centre by 0.1 eV, or by 0.3 for an early metal's d and 0.7 for a metal's p."}, "notes": ["Our DFT code projects the states on free atoms' orbitals, made orthogonal by Löwdin's method, and our own script averages over energy, so counts and shares are approximate.", "A shell's centre is the mean energy of the middle 80% of its filled states, over all its element's atoms, and its marks are the means around their 10% and 90% points. Its count includes its share of the bonds, so a formally empty shell has one too.", "Energies are from the Fermi level, and states are counted down to −12 eV, or −17 for Si 3p. A shell may have gaps between its marks, so its centre is a mean and needn't be a level. Weight in a distant band can pull a mark far out, and the centre too.", "Densities of states are of both spins, and are converged to about 5%, except beside narrow peaks and in dips. Those at the Fermi level are averaged over about 0.1 eV, so beside a steep edge they take in its tail.", "The rest of the states lies in shells that aren't named, such as most elements' outer s, or in no orbital, as between the atoms. Most metals' empty p shells aren't projected on, so their neighbours' counts and shares take in part of that weight."], "values": {"filled_shells": {"Cu 3d": {"electrons_per_atom": 9.7, "centre_eV": -3.72, "lower_mark_eV": -5.2, "upper_mark_eV": -2.4}, "Si 3p": {"electrons_per_atom": 3.0, "centre_eV": -5.24, "lower_mark_eV": -10.4, "upper_mark_eV": -1.0}}, "states_at_the_fermi_level_per_eV_per_atom": 0.26, "mean_states_per_eV_per_atom_in_ranges_from_the_fermi_level": {"−1.5 to 0 eV": 0.35, "−0.3 to 0 eV": 0.28, "0 to 0.3 eV": 0.22, "0 to 1.5 eV": 0.27}, "shares_at_the_fermi_level_percent": {"Si 3p": 41, "Cu 3d": 22, "the rest": 38}, "states_at_the_fermi_level_per_eV_per_atom_of_its_element": {"Cu 3d": 0.095, "Si 3p": 0.26}}, "structure": {"cell": {"a": 2.68, "c": 29.414}, "sites": [["Cu", "3a", 0, 0, 0], ["Cu", "6c", 0, 0, 0.2012], ["Si", "6c", 0, 0, 0.4006]], "relaxed_in": "r²SCAN", "starting_structure": "a calculated one from the Alexandria database"}, "ground_state": {"method": "r²SCAN", "program": "our DFT code", "energy_above_hull_meV_per_atom": 184, "magnetic_order": "none"}, "notes_on_the_results": {"notes": ["Within 1.5 eV of the Fermi level the density of states, per eV and atom and averaged over about 0.1 eV, is highest (0.47) at the lower end of that range. Within 1.5 eV of the Fermi level it is lowest (0.20) at +0.35 eV."]}, "run_times": {"this_property": ["Our DFT code, r²SCAN single point with density of states (5 atoms, 15×15×15 k-mesh, 28×28×28 k-mesh for the density of states): 25 s on 16 vCPUs (AMD EPYC)."]}}